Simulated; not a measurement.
{"formula": "Y6SnGe2Se3", "space_group": "C2/m", "property": "Mössbauer parameters", "of": {"nucleus": "119Sn"}, "method": {"name": "r²SCAN+rVV10", "program": "dft", "known_error": "In our tests its isomer shifts missed 27 measured ones by 0.12 mm/s on average, and its splittings were typically a quarter off, and too large for tin(II)."}, "notes": ["The parameters are for atoms at rest. Velocities are for the γ ray of 23.87 keV. The splitting has the sign of eQVzz, for the excited level's tabulated quadrupole moment Q of −132 mb (Stone, IAEA, INDC(NDS)-0833, 2021).", "The isomer shift is against CaSnO₃ or SnO₂, from the density at the nucleus by a straight line that is fitted to the measured shifts of 27 sites. How well it ranks similar crystals hasn't been tested.", "Spin–orbit coupling is left out, which can move the gradients at and beside Sn. In our tests it moved some heavy elements' by next to nothing, and Bi's in Bi₂Se₃ by over half."], "values": {"sites": {"Sn": {"isomer_shift_mm_per_s": 1.96, "quadrupole_splitting_mm_per_s": -0.58, "Vzz_1e21_V_per_m2": 6.92, "asymmetry": 0.28, "Vzz_axis": "along b"}}}, "structure": {"cell": {"a": 18.194, "b": 4.141, "c": 8.372, "beta": 103.53}, "sites": [["Y", "4i", 0.1692, 0, 0.0967], ["Y", "4i", 0.1712, 0, 0.5755], ["Y", "4i", 0.496, 0, 0.742], ["Sn", "2a", 0, 0, 0], ["Ge", "4i", 0.3331, 0, 0.6654], ["Se", "2c", 0, 0, 0.5], ["Se", "4i", 0.3339, 0, 0.1676]], "relaxed_in": "r²SCAN+rVV10", "starting_structure": "a calculated one from the Alexandria database"}, "ground_state": {"method": "r²SCAN+rVV10", "program": "dft", "energy_above_hull_meV_per_atom": 46, "magnetic_order": "none"}, "notes_on_the_results": {"notes": ["By Löwdin's projections, Sn's valence shell holds 1.36 s and 3.31 p electrons, of which the p orbital along the axis of Vzz holds 1.04 electrons, and the two across it 1.13 each on average. These counts move charge from anions to cations, so they compare only between sites with like neighbours, and to about 0.03 electron. In our tests an imbalance of under 0.2 electron followed the gradient poorly. In a few test crystals an s electron was worth about +3.6 mm/s of shift, and a p electron −0.4."]}, "run_times": {"this_property": ["r²SCAN+rVV10 single point with electric field gradients, 2 runs (12 atoms): 18 s (288 k-points) and 29 s (600 k-points) on 16 vCPUs (AMD EPYC).", "r²SCAN+rVV10 single point (12 atoms, 288 k-points): 23 s on 16 vCPUs (AMD EPYC).", "Together these used 19 vCPU-minutes."]}}